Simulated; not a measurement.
{"formula": "FePt2", "space_group": "I4/mmm", "property": "optical response and colour of a metal", "method": {"name": "r²SCAN", "program": "dft", "known_error": "In our tests on 21 metals, its reflectance near 633 nm missed the measured one by 4 percentage points in the median, but by 19 to 28 in copper, TiN and AuAl₂, and in an earlier test by 38 in VN."}, "notes": ["The spectrum is that of independent particles, without local fields or spin–orbit coupling. The free electrons' damping isn't calculated, but taken as 0.1 eV. The transitions between bands are smeared by 0.1 eV, and their lifetimes, which would smooth peaks and dips, are left out.", "A reflectance is a flat surface's at normal incidence, and the colour is that of its mirror reflection in daylight. They and ε are means over polarisations. The film is free-standing and has that mean ε, and the sunlight is AM1.5G. The sphere is far smaller than the wavelength, and a value for a range is a mean over photon energy.", "These are the figures of the magnetic order that is given, and can change much with that order. The plasma energy and colour can be far off if the moments are false.", "The lowest plasmon is taken as the first energy at which ε₁ rises through zero with an ε₂ under 2, or under 5 if that zero is sharp.", "The remaining notes are on the crystal's structure and ground state.", "r²SCAN puts the magnetic metals Cr, Fe and Co too low in energy beside many of their compounds, so one that has been made can seem unstable, most of all where that element is among its competing phases.", "r²SCAN can give a metal moments that are too large, or that the real one lacks, and can choose the wrong order."], "values": {"unscreened_plasma_energy_of_free_electrons_eV": 7.1, "least_unscreened_plasma_energy_over_polarisations_eV": 5.52, "polarisation_of_plasmon_and_onset": "across c", "lowest_plasmon_eV": null, "interband_onset_eV": null, "reflectance_percent": {"450 nm": 61, "550 nm": 67, "633 nm": 70, "650 nm": 71}, "permittivity_at_633_nm": {"ε1": -15, "ε2": 29}, "interband_ε2": {"0.5 eV": 36, "0.75 eV": 36, "1 eV": 37, "1.25 eV": 35, "1.5 eV": 36, "2 eV": 27, "3 eV": 15, "5 eV": 6.6}, "plasmonic_quality_−ε1/ε2_at_633_nm": 0.5, "colour_CIELAB": {"L*": 86, "a*": 1, "b*": 5, "C*": 5}, "sunlight_absorbed_by_an_opaque_piece_percent": 30, "daylight_through_a_10_nm_film_percent": 17, "width_of_hyperbolic_range_eV": 0.0, "absorption_of_a_small_sphere_in_water_um2_per_um3": {"400 to 700 nm": 13, "700 to 1350 nm": 3.3}, "mean_interband_ε2_from_800_to_2500_nm": 36}, "structure": {"cell": {"a": 2.746, "c": 11.44}, "sites": [["Fe", "2a", 0, 0, 0], ["Pt", "4e", 0, 0, 0.3424]], "relaxed_in": "r²SCAN", "starting_structure": "a calculated one from the Alexandria database"}, "ground_state": {"method": "r²SCAN", "program": "dft", "energy_above_hull_meV_per_atom": 4, "magnetic_order": "ferromagnetic"}, "notes_on_the_results": {"notes": ["The free electrons' plasma energy is 7.10 eV (7.8 across c and 5.5 along c). The plasmon is given for light polarised across c, where the crystal conducts best. That polarisation's ε₁ first rises through zero at 8.07 eV, but with an ε₂ of 3.9 that is too damped to count as a plasmon. With such a loss a zero counts only if its width is under a fifth of its energy, and this one's width is more than that energy. That polarisation has no plasmon up to 24 eV.", "For light polarised across c, the ε₂ of the transitions between bands is already over 1 at 0.3 eV, the lowest energy that is looked at, so no onset is given.", "The absorption of a small sphere of it in water has no strong, clear peak between 0.5 and 5 eV, but rises to 81 μm² per μm³ by 5 eV. The sphere's plasmon needs ε₁ near −3.5 and a small ε₂.", "From 1.01 eV to 1.73 eV, ε₁ is negative for one polarisation and positive for another, and that is the widest of several such stretches. But to count as hyperbolic it has to be larger in size than ε₂ in both, and no such range is 0.05 eV wide. Within that stretch it comes nearest at 1.48 eV, where ε is −18 + 36i across c and 12 + 39i along c."]}, "run_times": {"this_property": ["r²SCAN single point with independent-particle optics (3 atoms, 4,608 k-points, 30 empty bands, spin-polarised): 14 min on 4 vCPUs (Intel Xeon)."]}}